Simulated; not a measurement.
{"material": "TiN(001) on W₂C(101) (ζ-Fe₂N structure)", "family": "metal films on conducting carbides and nitrides", "design": {"metal": "TiN(001)", "substrate": "W2C(101)"}, "interface": "TiN(001) on W₂C(101) (ζ-Fe₂N structure)", "metal_structure": "rock salt", "model": "A clean film on a clean face, at 0 K. It is strained to a common cell with at least six of its atoms to a layer, and never to a smaller one or a multiple of that, even where the two lattices match, so it usually meets the face at many different sites. The work of adhesion is the work to part them, or twice the metal's surface energy if that is less. The contact angle follows from it by the Young–Dupré equation.", "method": "r²SCAN+rVV10 with PAW at 450 eV, in the DFT code. The learned potential PET-MAD searched for the face's reconstruction and the film's placing, and DFT relaxed the lowest that it found, with the ceramic's lower half held and the film's outer layers rigid. There is no dipole correction. Each material's crystal and surface energy, and an insulator's band edges, were calculated once beforehand, and aren't among this design's timed runs.", "check_against_measurements": {"summary": "The work of adhesion was compared with published wetting, mostly read at second hand (Samsonov 1980, Xiao 1996, Nicholas 1998, Frage 2002, and others). Nearly all is of liquid drops, whose works were divided by 0.78, the median ratio of the liquids' measured tensions to the calculated surface energies. Only six pairs on these crystals were scored, too few for a verdict. Changes between Ag, Cu, Co and Ni on TiN were 0.89 J/m² off, against 1.68 for predicting none. The one change of substrate was 2.7 J/m² off, against a single doubtful angle for Co on ZrN, so the least change is supported only for a change of metal. On TiN and TiC, Ag, Cu, Co and Sn came out 0.5 to 1.2 J/m² too high. Pairs that reacted in the laboratory or were disputed were left out, though some are allowed here, such as Co on TiC. The angle was not scored, and the height is unchecked. Those six are all on the rock salt structure. Two that were found later, Cu on Mo₂C and Ag on Ti₂SnC, were missed by 0.1 and 0.2 J/m². The second was calculated to wet fully, so its value is just twice silver's surface energy. The other structures are unchecked, as are films of Sb, Bi and compounds.", "properties": {"work of adhesion": {"bar": "missed, with an error in a change of 1.30 J/m² where at most 0.45 was allowed, on 4 independent changes where 8 were needed", "least_change_taken_as_resolved": "1.5 J/m²"}}}, "warnings": ["The film is perfectly ordered, and none of its elements is let gather at a face. Its contact angle is only formal."], "work_of_adhesion_J_per_m2": 3.08, "work_to_part_J_per_m2": 3.08, "work_to_part_before_sides_relax_J_per_m2": 4.87, "work_to_part_by_PET_MAD_J_per_m2": 2.41, "given_back_as_sides_relax_J_per_m2": {"film": 0.89, "ceramic": 0.9}, "contact_angle_degrees": 43, "metal_surface_energy_J_per_m2": 1.78, "ceramic_surface_energy_mean_of_both_faces_J_per_m2": 3.32, "first_layer_above_highest_ceramic_atom_angstrom": 1.92, "first_layer_to_nearest_ceramic_atom": {"N–W": {"least_angstrom": 2.06, "mean_angstrom": 2.42, "film_atoms": 10, "film_atoms_near_the_least": 6, "near_means_within_angstrom": 0.35}, "N–C": {"least_angstrom": 2.47, "mean_angstrom": 2.94, "film_atoms": 10, "film_atoms_near_the_least": 4, "near_means_within_angstrom": 0.35}, "Ti–W": {"least_angstrom": 2.7, "mean_angstrom": 2.84, "film_atoms": 10, "film_atoms_near_the_least": 10, "near_means_within_angstrom": 0.35}, "Ti–C": {"least_angstrom": 2.14, "mean_angstrom": 2.84, "film_atoms": 10, "film_atoms_near_the_least": 4, "near_means_within_angstrom": 0.35}}, "in_the_top_angstrom_of_a_cell_of_the_bare_face": "2 C and 4 W", "area_angstrom2": 85.1, "film_principal_strains": [0.0149, -0.0611], "angle_as_laid_between_film_shortest_in_plane_bond_and_face_shortest_repeat_degrees": 42.8, "k_mesh": [4, 2, 1], "crystals": ["W₂C is indexed in Pbcn, with a = 4.710 Å, b = 6.064 Å, c = 5.195 Å, as DFT relaxed it. It started from the Materials Project's entry mp-2034, which PET-MAD relaxed first."], "structure_relaxed_by_PET_MAD": {"cell_angstrom": [[0.0, 6.064, 0.0], [-14.025, 0.0, 0.0], [0.0, 0.0, 28.592]], "elements": ["W", "W", "W", "W", "C", "C", "C", "C", "W", "W", "W", "W", "W", "W", "W", "W", "C", "C", "C", "C", "W", "W", "W", "W", "W", "W", "W", "W", "C", "C", "C", "C", "W", "W", "W", "W", "W", "W", "W", "W", "C", "C", "C", "C", "W", "W", "W", "W", "W", "W", "W", "W", "C", "C", "C", "C", "W", "W", "W", "W", "W", "W", "W", "W", "C", "C", "C", "C", "W", "W", "W", "W", "Ti", "Ti", "Ti", "Ti", "Ti", "Ti", "Ti", "Ti", "Ti", "Ti", "N", "N", "N", "N", "N", "N", "N", "N", "N", "N", "Ti", "Ti", "Ti", "Ti", "Ti", "Ti", "Ti", "Ti", "Ti", "Ti", "N", "N", "N", "N", "N", "N", "N", "N", "N", "N", "Ti", "Ti", "Ti", "Ti", "Ti", "Ti", "Ti", "Ti", "Ti", "Ti", "N", "N", "N", "N", "N", "N", "N", "N", "N", "N", "Ti", "Ti", "Ti", "Ti", "Ti", "Ti", "Ti", "Ti", "Ti", "Ti", "N", "N", "N", "N", "N", "N", "N", "N", "N", "N"], "positions_angstrom": [[-6.372, 2.267, 5.741], [-13.385, 2.267, 5.741], [-6.339, 5.299, 5.764], [-13.352, 5.299, 5.764], [-1.356, 5.298, 5.712], [-8.369, 5.298, 5.712], [-4.879, 3.778, 5.5], [-11.891, 3.778, 5.5], [-3.344, 5.158, 6.175], [-10.357, 5.158, 6.175], [-3.362, 2.391, 6.168], [-10.374, 2.391, 6.168], [-1.201, 3.766, 7.194], [-8.213, 3.766, 7.194], [-1.197, 0.742, 7.227], [-8.21, 0.742, 7.227], [-3.292, 0.749, 7.456], [-10.305, 0.749, 7.456], [-8.389, 2.243, 5.686], [-1.377, 2.243, 5.686], [-5.376, 0.762, 7.699], [-12.389, 0.762, 7.699], [-5.358, 3.75, 7.8], [-12.371, 3.75, 7.8], [-3.115, 2.262, 8.934], [-10.128, 2.262, 8.934], [-3.112, 5.309, 8.939], [-10.125, 5.309, 8.939], [-1.658, 3.768, 9.224], [-8.67, 3.768, 9.224], [-5.175, 5.33, 9.216], [-12.188, 5.33, 9.216], [-0.227, 5.319, 9.477], [-7.24, 5.319, 9.477], [-0.185, 2.287, 9.523], [-7.198, 2.287, 9.523], [-5.047, 3.741, 10.595], [-12.06, 3.761, 10.684], [-5.014, 0.738, 10.702], [-12.0, 0.731, 10.746], [-0.075, 0.742, 10.959], [-7.116, 0.735, 10.952], [-3.579, 2.281, 10.98], [-10.602, 2.293, 11.07], [-2.17, 0.736, 11.231], [-9.207, 0.741, 11.288], [-2.111, 3.773, 11.281], [-9.134, 3.787, 11.309], [-7.004, 2.282, 12.384], [-14.014, 2.281, 12.415], [-6.968, 5.308, 12.451], [-13.964, 5.316, 12.459], [-2.007, 5.302, 12.752], [-9.03, 5.314, 12.832], [-5.523, 3.765, 12.57], [-12.528, 3.768, 12.74], [-4.097, 5.3, 12.89], [-11.115, 5.325, 13.028], [-4.039, 2.285, 13.018], [-10.999, 2.347, 13.163], [-2.024, 3.8, 14.266], [-8.698, 3.803, 14.307], [-1.97, 0.701, 14.261], [-8.88, 0.747, 14.32], [-0.598, 2.252, 14.449], [-7.334, 2.258, 14.491], [-3.954, 0.705, 14.39], [-11.003, 0.739, 14.487], [-5.929, 0.718, 14.513], [-13.071, 0.743, 14.606], [-5.843, 3.765, 14.6], [-13.275, 3.8, 14.72], [-9.658, 5.314, 16.651], [-6.894, 5.311, 16.639], [-3.939, 5.352, 16.105], [-1.071, 5.316, 16.517], [-12.31, 5.319, 16.871], [-9.662, 8.346, 16.763], [-6.878, 8.335, 16.66], [-3.941, 8.274, 16.112], [-1.069, 8.343, 16.53], [-12.291, 8.339, 16.879], [-8.286, 6.825, 16.643], [-5.425, 6.822, 16.636], [-2.477, 6.83, 16.541], [0.341, 6.831, 16.703], [-10.975, 6.827, 16.983], [-8.273, 3.798, 16.643], [-5.366, 3.784, 16.614], [-2.524, 3.776, 16.386], [0.302, 3.793, 16.768], [-10.995, 3.8, 16.788], [-10.972, 6.824, 18.959], [-8.169, 6.819, 18.863], [-5.348, 6.822, 18.787], [-2.582, 6.823, 18.812], [0.211, 6.823, 18.876], [-10.975, 3.799, 18.915], [-8.168, 3.803, 18.866], [-5.343, 3.792, 18.721], [-2.587, 3.795, 18.851], [0.21, 3.799, 18.868], [-9.564, 5.305, 18.841], [-6.762, 5.307, 18.78], [-3.96, 5.309, 18.756], [-1.179, 5.309, 18.757], [-12.399, 5.309, 18.9], [-9.562, 8.348, 18.858], [-6.766, 8.342, 18.781], [-3.961, 8.338, 18.764], [-1.177, 8.342, 18.746], [-12.399, 8.344, 18.901], [-9.577, 5.309, 20.98], [-6.772, 5.309, 20.98], [-3.967, 5.309, 20.98], [-1.162, 5.309, 20.98], [-12.382, 5.309, 20.98], [-9.577, 8.341, 20.98], [-6.772, 8.341, 20.98], [-3.967, 8.341, 20.98], [-1.162, 8.341, 20.98], [-12.382, 8.341, 20.98], [-8.175, 6.825, 20.98], [-5.37, 6.825, 20.98], [-2.565, 6.825, 20.98], [0.24, 6.825, 20.98], [-10.98, 6.825, 20.98], [-8.175, 3.793, 20.98], [-5.37, 3.793, 20.98], [-2.565, 3.793, 20.98], [0.24, 3.793, 20.98], [-10.98, 3.793, 20.98], [-10.98, 6.825, 23.092], [-8.175, 6.825, 23.092], [-5.37, 6.825, 23.092], [-2.565, 6.825, 23.092], [0.24, 6.825, 23.092], [-10.98, 3.793, 23.092], [-8.175, 3.793, 23.092], [-5.37, 3.793, 23.092], [-2.565, 3.793, 23.092], [0.24, 3.793, 23.092], [-9.577, 5.309, 23.092], [-6.772, 5.309, 23.092], [-3.967, 5.309, 23.092], [-1.162, 5.309, 23.092], [-12.382, 5.309, 23.092], [-9.577, 8.341, 23.092], [-6.772, 8.341, 23.092], [-3.967, 8.341, 23.092], [-1.162, 8.341, 23.092], [-12.382, 8.341, 23.092]]}, "structure_relaxed_by_DFT": {"cell_angstrom": [[0.0, 6.064, 0.0], [-14.025, 0.0, 0.0], [0.0, 0.0, 28.592]], "elements": ["W", "W", "W", "W", "C", "C", "C", "C", "W", "W", "W", "W", "W", "W", "W", "W", "C", "C", "C", "C", "W", "W", "W", "W", "W", "W", "W", "W", "C", "C", "C", "C", "W", "W", "W", "W", "W", "W", "W", "W", "C", "C", "C", "C", "W", "W", "W", "W", "W", "W", "W", "W", "C", "C", "C", "C", "W", "W", "W", "W", "W", "W", "W", "W", "C", "C", "C", "C", "W", "W", "W", "W", "Ti", "Ti", "Ti", "Ti", "Ti", "Ti", "Ti", "Ti", "Ti", "Ti", "N", "N", "N", "N", "N", "N", "N", "N", "N", "N", "Ti", "Ti", "Ti", "Ti", "Ti", "Ti", "Ti", "Ti", "Ti", "Ti", "N", "N", "N", "N", "N", "N", "N", "N", "N", "N", "Ti", "Ti", "Ti", "Ti", "Ti", "Ti", "Ti", "Ti", "Ti", "Ti", "N", "N", "N", "N", "N", "N", "N", "N", "N", "N", "Ti", "Ti", "Ti", "Ti", "Ti", "Ti", "Ti", "Ti", "Ti", "Ti", "N", "N", "N", "N", "N", "N", "N", "N", "N", "N"], "positions_angstrom": [[-6.372, 2.267, 5.741], [-13.385, 2.267, 5.741], [-6.339, 5.299, 5.764], [-13.352, 5.299, 5.764], [-1.356, 5.298, 5.712], [-8.369, 5.298, 5.712], [-4.879, 3.778, 5.5], [-11.891, 3.778, 5.5], [-3.344, 5.158, 6.175], [-10.357, 5.158, 6.175], [-3.362, 2.391, 6.168], [-10.374, 2.391, 6.168], [-1.201, 3.766, 7.194], [-8.213, 3.766, 7.194], [-1.197, 0.742, 7.227], [-8.21, 0.742, 7.227], [-3.292, 0.749, 7.456], [-10.305, 0.749, 7.456], [-8.389, 2.243, 5.686], [-1.377, 2.243, 5.686], [-5.376, 0.762, 7.699], [-12.389, 0.762, 7.699], [-5.358, 3.75, 7.8], [-12.371, 3.75, 7.8], [-3.115, 2.262, 8.934], [-10.128, 2.262, 8.934], [-3.112, 5.309, 8.939], [-10.125, 5.309, 8.939], [-1.658, 3.768, 9.224], [-8.67, 3.768, 9.224], [-5.175, 5.33, 9.216], [-12.188, 5.33, 9.216], [-0.227, 5.319, 9.477], [-7.24, 5.319, 9.477], [-0.185, 2.287, 9.523], [-7.198, 2.287, 9.523], [-5.033, 3.728, 10.576], [-12.067, 3.746, 10.681], [-5.013, 0.735, 10.705], [-11.989, 0.722, 10.751], [-0.061, 0.754, 10.935], [-7.101, 0.734, 10.947], [-3.566, 2.276, 10.976], [-10.598, 2.292, 11.091], [-2.154, 0.738, 11.236], [-9.188, 0.745, 11.293], [-2.098, 3.778, 11.265], [-9.132, 3.798, 11.305], [-6.981, 2.302, 12.372], [-14.014, 2.282, 12.398], [-6.946, 5.31, 12.459], [-13.952, 5.334, 12.429], [-1.99, 5.291, 12.753], [-9.014, 5.317, 12.819], [-5.503, 3.769, 12.545], [-12.535, 3.779, 12.715], [-4.082, 5.328, 12.84], [-11.097, 5.345, 12.99], [-4.016, 2.284, 12.998], [-10.982, 2.399, 13.169], [-2.123, 3.813, 14.306], [-8.616, 3.847, 14.32], [-1.941, 0.711, 14.201], [-8.876, 0.751, 14.287], [-0.635, 2.313, 14.412], [-7.279, 2.281, 14.443], [-3.901, 0.689, 14.41], [-10.988, 0.716, 14.456], [-5.881, 0.736, 14.485], [-13.068, 0.765, 14.565], [-5.747, 3.797, 14.594], [-13.319, 3.846, 14.677], [-9.613, 5.377, 16.64], [-6.855, 5.365, 16.578], [-3.887, 5.42, 16.164], [-1.044, 5.374, 16.501], [-12.26, 5.379, 16.782], [-9.612, 8.408, 16.724], [-6.838, 8.406, 16.584], [-3.907, 8.32, 16.208], [-1.032, 8.368, 16.515], [-12.246, 8.407, 16.782], [-8.242, 6.875, 16.626], [-5.4, 6.871, 16.619], [-2.448, 6.878, 16.592], [0.377, 6.88, 16.676], [-10.933, 6.892, 16.919], [-8.237, 3.86, 16.609], [-5.317, 3.846, 16.609], [-2.496, 3.825, 16.435], [0.346, 3.85, 16.738], [-10.943, 3.865, 16.719], [-10.928, 6.878, 18.886], [-8.13, 6.876, 18.778], [-5.323, 6.874, 18.722], [-2.532, 6.872, 18.749], [0.264, 6.876, 18.79], [-10.935, 3.858, 18.824], [-8.131, 3.852, 18.777], [-5.314, 3.84, 18.631], [-2.536, 3.843, 18.717], [0.26, 3.849, 18.771], [-9.525, 5.361, 18.789], [-6.728, 5.358, 18.725], [-3.922, 5.361, 18.685], [-1.133, 5.36, 18.708], [-12.352, 5.364, 18.83], [-9.526, 8.403, 18.796], [-6.731, 8.396, 18.741], [-3.921, 8.389, 18.67], [-1.132, 8.391, 18.723], [-12.353, 8.398, 18.826], [-9.538, 5.362, 20.913], [-6.733, 5.362, 20.913], [-3.928, 5.362, 20.913], [-1.123, 5.362, 20.913], [-12.343, 5.362, 20.913], [-9.538, 8.394, 20.913], [-6.733, 8.394, 20.913], [-3.928, 8.394, 20.913], [-1.123, 8.394, 20.913], [-12.343, 8.394, 20.913], [-8.136, 6.878, 20.913], [-5.33, 6.878, 20.913], [-2.525, 6.878, 20.913], [0.28, 6.878, 20.913], [-10.94, 6.878, 20.913], [-8.136, 3.845, 20.913], [-5.33, 3.845, 20.913], [-2.525, 3.845, 20.913], [0.28, 3.845, 20.913], [-10.94, 3.845, 20.913], [-10.94, 6.878, 23.026], [-8.135, 6.878, 23.026], [-5.33, 6.878, 23.026], [-2.525, 6.878, 23.026], [0.28, 6.878, 23.026], [-10.94, 3.845, 23.026], [-8.135, 3.845, 23.026], [-5.33, 3.845, 23.026], [-2.525, 3.845, 23.026], [0.28, 3.845, 23.026], [-9.538, 5.362, 23.026], [-6.733, 5.362, 23.026], [-3.928, 5.362, 23.026], [-1.123, 5.362, 23.026], [-12.343, 5.362, 23.026], [-9.538, 8.394, 23.026], [-6.733, 8.394, 23.026], [-3.928, 8.394, 23.026], [-1.123, 8.394, 23.026], [-12.343, 8.394, 23.026]]}, "run_times": ["search of a film's placings with PET-MAD (152 atoms): 171 s on 16 vCPUs (AMD EPYC).", "r²SCAN+rVV10 relaxation of a slab, 5 runs (72 to 152 atoms): 57 to 515 s each on 16 vCPUs (AMD EPYC, Intel Xeon)."]}